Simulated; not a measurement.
{"material": "amorphous Nb₀.₈Mg₀.₂O₁.₆N₀.₄ on GaN", "family": "amorphous insulators on GaN and silicon carbide", "design": {"channel": "GaN", "host": "Nb", "guest": "Mg", "share": 0.2, "nitrogen": 0.2}, "what": "one cell of amorphous Nb₀.₈Mg₀.₂O₁.₆N₀.₄", "formula": "Mg7Nb28N14O56", "method": "Quenched from the melt with the learned potential PET-MAD, which also gave the vibrations, and relaxed with its cell in r²SCAN (our DFT code). The gap with vibrations is from one snapshot, so its difference from the gap at rest is noisy. A gap is at Γ. It passes over one filled level for every 20 anions, and up to as many empty ones that are spread over fewer than ten atoms. The optical permittivity is from r²SCAN in VASP.", "check_against_measurements": {"summary": "Barriers for holes were compared with 18 photoemission values from three groups, mostly of simple oxides on GaN. A change of insulator within one group's values was 0.63 eV off, against 1.03 eV for predicting no change, but among the metal oxides alone it was hardly better than predicting no change. Barriers for electrons failed the same check (1.6 eV off, no better than no change), and oxynitrides, the interface's own dipole and the other properties are unchecked.", "properties": {"barrier for holes": {"bar": "missed, with an error in a change of 0.63 eV, where 0.5 was allowed and predicting no change gives 1.03", "least_change_taken_as_resolved": "0.65 eV"}}, "failed": {"barrier for electrons": "an error in a change of 1.63 eV, against a bar of 0.50 and 1.60 for predicting no change"}}, "known_limit": "Against 12 measured cases on GaN and SiC, ten of this method's conduction edges were within about 0.8 eV, as often high as low. MgO's was about 3 eV too low, and that of an oxide of Al and Ti 1.5 eV too high. So a change in the barrier for electrons between insulators was no better than predicting none.", "caveats": ["By our own rule, a cell is partly crystallised if its cations' strongest Bragg peak is over half a perfect crystal's. Glassy ones have 0.15 to 0.4 of it, and some lie between.", "The hybrid's gaps of these glasses can miss those of real films by about 2 eV either way. Silica's is 9.9 eV against a measured 8.9 (Afanas'ev and Stesmans, 2000), and MgO's barriers on GaN are 2.3 eV for holes and 0.1 for electrons, against a measured 1.2 and 2.8 (Supardan and colleagues, 2019)."], "quench_ps": 14.7, "partly_crystallised": false, "gap_ev": {"r2scan": 2.944, "hse06": 3.768, "dielectric_dependent_pbe0": 4.185, "dielectric_dependent_pbe0_with_vibrations": 4.087}, "cations": {"Mg": {"anions_around": 5.0, "median_bond_angstrom": 2.02}, "Nb": {"anions_around": 5.464, "median_bond_angstrom": 1.985}}, "largest_force_left_ev_angstrom": 0.037, "structure_from_learned_potential": {"lattice_angstrom": [[11.558, 0.0, 0.0], [0.0, 11.558, 0.0], [0.0, 0.0, 11.558]], "sites_fractional": [["Nb", 0.9475, 0.9858, 0.1439], ["N", 0.3224, 0.5649, 0.8864], ["Nb", 0.0674, 0.5999, 0.9024], ["Nb", 0.2067, 0.0207, 0.2754], ["Mg", 0.0238, 0.224, 0.2882], ["O", 0.2169, 0.4899, 0.5325], ["O", 0.6047, 0.1113, 0.2374], ["Nb", 0.2987, 0.7926, 0.3615], ["Nb", 0.5827, 0.5336, 0.1294], ["O", 0.4959, 0.4544, 0.7179], ["Nb", 0.8192, 0.1955, 0.0364], ["O", 0.7047, 0.0908, 0.4516], ["N", 0.7273, 0.7384, 0.3544], ["O", 0.2286, 0.0989, 0.5934], ["O", 0.7558, 0.5826, 0.8352], ["O", 0.9907, 0.435, 0.4812], ["O", 0.3768, 0.8669, 0.7323], ["Nb", 0.5944, 0.0066, 0.0959], ["N", 0.5009, 0.3826, 0.1831], ["N", 0.4476, 0.7837, 0.424], ["O", 0.9704, 0.1636, 0.0948], ["Nb", 0.3706, 0.4977, 0.5957], ["O", 0.7926, 0.3394, 0.5818], ["Mg", 0.6291, 0.3823, 0.5943], ["Mg", 0.1463, 0.1677, 0.0434], ["O", 0.3299, 0.779, 0.9756], ["Nb", 0.881, 0.7597, 0.4161], ["O", 0.1958, 0.685, 0.425], ["O", 0.9623, 0.894, 0.4733], ["O", 0.6216, 0.8517, 0.1631], ["O", 0.8037, 0.8019, 0.0199], ["N", 0.2003, 0.9305, 0.4184], ["O", 0.57, 0.5696, 0.297], ["O", 0.5841, 0.2317, 0.658], ["Mg", 0.5575, 0.8215, 0.7167], ["N", 0.7967, 0.0307, 0.1221], ["O", 0.6219, 0.1814, 0.0183], ["Nb", 0.4841, 0.5337, 0.8782], ["Mg", 0.0714, 0.8978, 0.8441], ["O", 0.9769, 0.9362, 0.9905], ["O", 0.2892, 0.4678, 0.1099], ["O", 0.9752, 0.64, 0.3723], ["Nb", 0.3045, 0.6323, 0.0776], ["Nb", 0.0057, 0.3186, 0.8446], ["O", 0.1202, 0.9336, 0.6779], ["Nb", 0.3175, 0.72, 0.8166], ["O", 0.3065, 0.8963, 0.2243], ["N", 0.741, 0.5995, 0.1152], ["Nb", 0.7839, 0.502, 0.966], ["O", 0.4434, 0.0112, 0.0657], ["O", 0.9649, 0.6284, 0.7767], ["O", 0.1069, 0.4461, 0.8685], ["O", 0.9837, 0.1212, 0.5534], ["Nb", 0.1096, 0.537, 0.4183], ["Nb", 0.5765, 0.6878, 0.4424], ["O", 0.6441, 0.9618, 0.9478], ["O", 0.3515, 0.2351, 0.0918], ["N", 0.4979, 0.5237, 0.4944], ["O", 0.3168, 0.6781, 0.2283], ["O", 0.1335, 0.2483, 0.4382], ["Nb", 0.7097, 0.201, 0.3248], ["O", 0.2922, 0.1493, 0.3148], ["O", 0.3422, 0.3218, 0.6089], ["O", 0.0972, 0.2035, 0.8905], ["Nb", 0.7565, 0.7613, 0.1703], ["Nb", 0.8058, 0.9274, 0.9069], ["N", 0.3537, 0.3529, 0.37], ["O", 0.767, 0.2705, 0.1751], ["O", 0.4335, 0.1235, 0.491], ["O", 0.8258, 0.0956, 0.8978], ["O", 0.6166, 0.7155, 0.5905], ["Nb", 0.2846, 0.3419, 0.2104], ["N", 0.6203, 0.4391, 0.9867], ["Nb", 0.9304, 0.2921, 0.5299], ["Mg", 0.2961, 0.9339, 0.037], ["O", 0.7066, 0.8139, 0.8012], ["Nb", 0.2885, 0.0085, 0.7352], ["N", 0.4779, 0.6153, 0.0441], ["Nb", 0.5015, 0.2887, 0.0386], ["O", 0.22, 0.9838, 0.8788], ["O", 0.5773, 0.9729, 0.6408], ["O", 0.9395, 0.5683, 0.9943], ["Nb", 0.8346, 0.7286, 0.7363], ["O", 0.1438, 0.2718, 0.1787], ["O", 0.8514, 0.717, 0.5728], ["Nb", 0.2844, 0.2206, 0.4834], ["O", 0.1526, 0.7383, 0.8277], ["O", 0.3339, 0.6385, 0.662], ["O", 0.9027, 0.8366, 0.2339], ["N", 0.9103, 0.8615, 0.7848], ["O", 0.1629, 0.0152, 0.11], ["O", 0.3865, 0.1212, 0.7713], ["N", 0.6211, 0.3108, 0.4096], ["Mg", 0.4434, 0.2776, 0.7449], ["O", 0.4382, 0.3432, 0.902], ["O", 0.5007, 0.6815, 0.8147], ["Nb", 0.0772, 0.9928, 0.535], ["O", 0.0357, 0.0504, 0.2867], ["O", 0.998, 0.306, 0.6887], ["N", 0.8612, 0.3414, 0.9382], ["Nb", 0.5772, 0.1031, 0.5586], ["O", 0.8775, 0.2397, 0.3742], ["O", 0.1442, 0.6546, 0.0411], ["Nb", 0.5067, 0.4134, 0.3532], ["O", 0.1594, 0.4636, 0.2935]]}, "structure_after_r2scan": {"lattice_angstrom": [[11.404, 0.284, 0.015], [0.284, 11.495, -0.261], [0.015, -0.261, 11.519]], "sites_fractional": [["Nb", 0.9423, 0.9737, 0.1317], ["N", 0.3163, 0.5791, 0.8901], ["Nb", 0.117, 0.5817, 0.8636], ["Nb", 0.1832, 0.0319, 0.2805], ["Mg", 0.9518, 0.2276, 0.2372], ["O", 0.2163, 0.5136, 0.5574], ["O", 0.611, 0.1008, 0.2352], ["Nb", 0.2915, 0.8005, 0.3605], ["Nb", 0.5925, 0.5041, 0.1197], ["O", 0.5005, 0.4569, 0.7324], ["Nb", 0.8043, 0.1873, 0.0071], ["O", 0.7174, 0.0827, 0.4467], ["N", 0.7237, 0.7369, 0.346], ["O", 0.2345, 0.0983, 0.5919], ["O", 0.7883, 0.5818, 0.8236], ["O", 0.9811, 0.4712, 0.5], ["O", 0.3932, 0.8752, 0.7199], ["Nb", 0.6055, 0.995, 0.0902], ["N", 0.5163, 0.3566, 0.1727], ["N", 0.4456, 0.7797, 0.4145], ["O", 0.9592, 0.1413, 0.0751], ["Nb", 0.3746, 0.5132, 0.6097], ["O", 0.7911, 0.3683, 0.5858], ["Mg", 0.6238, 0.3838, 0.6024], ["Mg", 0.1336, 0.1759, 0.0534], ["O", 0.333, 0.7834, 0.0012], ["Nb", 0.8762, 0.773, 0.4112], ["O", 0.1995, 0.7017, 0.444], ["O", 0.9426, 0.9084, 0.4866], ["O", 0.6129, 0.8407, 0.1495], ["O", 0.8079, 0.7792, 0.0133], ["N", 0.1777, 0.9395, 0.4172], ["O", 0.578, 0.5495, 0.2928], ["O", 0.5893, 0.231, 0.6645], ["Mg", 0.5705, 0.8232, 0.7071], ["N", 0.7862, 0.005, 0.0933], ["O", 0.6299, 0.1765, 0.0145], ["Nb", 0.4861, 0.5485, 0.8857], ["Mg", 0.0802, 0.8926, 0.8427], ["O", 0.9853, 0.9115, 0.9864], ["O", 0.2771, 0.466, 0.1276], ["O", 0.9858, 0.6606, 0.364], ["Nb", 0.2898, 0.6211, 0.0777], ["Nb", 0.0179, 0.337, 0.8501], ["O", 0.1193, 0.9592, 0.6927], ["Nb", 0.3314, 0.7629, 0.8363], ["O", 0.3114, 0.9206, 0.2368], ["N", 0.7553, 0.5819, 0.1166], ["Nb", 0.8012, 0.5024, 0.9571], ["O", 0.4486, 0.058, 0.0605], ["O", 0.0014, 0.6126, 0.7488], ["O", 0.1572, 0.4275, 0.8157], ["O", 0.988, 0.139, 0.5429], ["Nb", 0.1063, 0.5587, 0.4422], ["Nb", 0.576, 0.6783, 0.4331], ["O", 0.6323, 0.9457, 0.9351], ["O", 0.3036, 0.2327, 0.1031], ["N", 0.4948, 0.5212, 0.4944], ["O", 0.2797, 0.6975, 0.2232], ["O", 0.1341, 0.2935, 0.5016], ["Nb", 0.7099, 0.1937, 0.3282], ["O", 0.2466, 0.1692, 0.3318], ["O", 0.3521, 0.3333, 0.6199], ["O", 0.102, 0.2114, 0.8965], ["Nb", 0.756, 0.748, 0.167], ["Nb", 0.8049, 0.9041, 0.9036], ["N", 0.3482, 0.3503, 0.3694], ["O", 0.7837, 0.2432, 0.1815], ["O", 0.4392, 0.125, 0.4929], ["O", 0.8234, 0.0725, 0.8827], ["O", 0.619, 0.7077, 0.5809], ["Nb", 0.2455, 0.3438, 0.2283], ["N", 0.6362, 0.4593, 0.9574], ["Nb", 0.9339, 0.3192, 0.5333], ["Mg", 0.3116, 0.9478, 0.057], ["O", 0.7184, 0.7993, 0.7909], ["Nb", 0.2924, 0.0145, 0.7316], ["N", 0.4689, 0.5933, 0.0636], ["Nb", 0.4697, 0.2421, 0.0531], ["O", 0.2474, 0.9479, 0.8774], ["O", 0.5896, 0.9743, 0.6356], ["O", 0.9836, 0.4991, 0.9396], ["Nb", 0.8568, 0.7093, 0.7251], ["O", 0.0978, 0.2889, 0.1913], ["O", 0.8591, 0.7126, 0.5605], ["Nb", 0.282, 0.2347, 0.5031], ["O", 0.1701, 0.7393, 0.8139], ["O", 0.3585, 0.656, 0.6814], ["O", 0.8957, 0.8337, 0.2308], ["N", 0.9235, 0.8427, 0.7822], ["O", 0.1597, 0.0192, 0.1109], ["O", 0.3754, 0.1313, 0.784], ["N", 0.6105, 0.3001, 0.4184], ["Mg", 0.4477, 0.2816, 0.7587], ["O", 0.4412, 0.3263, 0.9269], ["O", 0.507, 0.6999, 0.8418], ["Nb", 0.0659, 0.9996, 0.5433], ["O", 0.0086, 0.0552, 0.2757], ["O", 0.9787, 0.3077, 0.701], ["N", 0.8537, 0.3273, 0.9382], ["Nb", 0.586, 0.104, 0.5564], ["O", 0.871, 0.2586, 0.3862], ["O", 0.1322, 0.6433, 0.0221], ["Nb", 0.5012, 0.4053, 0.3517], ["O", 0.1521, 0.4761, 0.3149]]}, "run_times": ["r²SCAN and HSE06 on the channel's crystal in our DFT code (4 atoms): 11 s on 16 vCPUs (Intel Xeon).", "melt, quench and vibrations of the glass with PET-MAD, 6 runs (105 atoms): 1,789 to 2,000 s each on 4 vCPUs (AMD EPYC).", "r²SCAN relaxation of the glass in our DFT code, 6 runs (105 atoms): 423 to 779 s each on 16 vCPUs (AMD EPYC, Intel Xeon).", "levels of the glass in our DFT code, once with HSE06 and twice with dielectric-dependent PBE0, 6 runs (105 atoms): 432 to 532 s each on 16 vCPUs (AMD EPYC, Intel Xeon).", "melt and quench of the insulator on the channel with PET-MAD, 10 runs (281 atoms): 1,163 to 2,845 s each on 16 vCPUs (AMD EPYC).", "r²SCAN relaxation of the stack in our DFT code, 10 runs (371 atoms): 392 to 809 s each on 16 vCPUs (AMD EPYC, Intel Xeon)."]}